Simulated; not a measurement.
{"formula": "MgSO4", "space_group": "Cmcm", "property": "point defect", "of": {"defect": "Al on Mg's site"}, "method": {"name": "HSE06 supercell at one k-point, with the atoms held where r²SCAN left them after a search in PBEsol, and corrected for its size", "program": "VASP 6.6.1, with our DFT code for the band gap and the permittivities, and pydefect 0.10.1 for the correction", "known_error": "Twenty donors' levels were 0.13 eV from measured ones on average, but the eight deeper than 0.1 eV were 0.3 off and the worst 1.2."}, "notes": ["Charges from +1 to −1 were calculated, in a supercell of 96 atoms whose images lie 10.4 Å apart. There, at one mean-value k-point, away from Γ, VASP relaxed nine defect structures with PBEsol, and then, with r²SCAN, the best at each charge that the defect held. A relaxation stops, often at its first step in the second functional, once it is predicted to gain under 4 meV more in the first or 8 meV in the second, and that gain is counted. One that runs out of steps may have up to 50 meV left. The size correction (after Kumagai and Oba) uses a static permittivity of 5.0 to 8.6 by axis.", "Only the nearest neighbours are listed, so longer bonds may be left out.", "The remaining notes are on the crystal's structure and ground state.", "The gap in r²SCAN is typically 20 to 30% too narrow, by our tests."], "caution": "Some of these results are doubtful; see the notes after them.", "structure": {"cell": {"a": 5.184, "b": 7.899, "c": 6.464}, "sites": [["Mg", "4a", 0, 0, 0], ["S", "4c", 0, 0.351, 0.25], ["O", "8f", 0, 0.2493, 0.0621], ["O", "8g", 0.2346, 0.4622, 0.25]], "relaxed_in": "r²SCAN", "starting_structure": "a measured one from the Crystallography Open Database"}, "values": {"host_band_gap_eV": 7.79, "stable_charges": [1, 0], "further_charges_may_be_stable": true, "transition_levels": [{"charges": "+1/0", "above_valence_band_eV": 6.34, "below_conduction_band_eV": 1.44}]}, "ground_state": {"method": "r²SCAN", "program": "our DFT code", "energy_above_hull_meV_per_atom": 0, "magnetic_order": "none"}, "notes_on_the_results": {"notes": ["VASP then ran HSE06 on two of the defect's structures and on the perfect cell, with the atoms held. Those are the states that were stable in r²SCAN or might become so, and the hybrid hasn't tested any other charge. The valence-band top is the perfect cell's highest level, moved by r²SCAN's step from its k-point to the true top, and the gap of 7.8 eV is HSE06's by our DFT code.", "As the Fermi level rises through the gap, the defect's charge goes from +1 to 0. (+1/0) lies 6.34 eV above the valence-band top and 1.44 eV below the conduction-band bottom. No negative state was found to be stable in the gap (but no starting structure put a second electron into the first one's distortion).", "Counting from the valence-band top, the study from r²SCAN's energies, in the same gap, has (+1/0) at 4.81 eV. That study's energy at a charge of 0 isn't plain r²SCAN's, whose self-interaction tends to spread a carrier. The trapped electron's energy is taken from its orbital, as calculated in the same structure without that carrier.", "At a charge of +1, it has 6 O at 1.86 to 2.00 Å, where Mg had 6 O at 2.01 to 2.14 Å. At a charge of 0, with one unpaired electron and 86% of the atoms' spin on two O and one S, it has 6 O at 1.75 to 2.05 Å, where Mg had 6 O at 2.01 to 2.14 Å.", "With self-interaction taken out, the study in r²SCAN traps an electron 2.98 eV from the conduction-band bottom, at a charge of 0. Methods can differ by half an eV or more on such a carrier, even on one structure.", "HSE06 often makes so wide a gap too narrow, by a few tenths of an eV or, in the widest, by over 2 eV, so levels may lie further from one edge or both than is given, and one just inside the true gap may be missed."]}, "run_times": {"this_property": ["Our DFT code, r²SCAN single point (12 atoms, 72 k-points): 6 s on 4 vCPUs (AMD EPYC).", "Our DFT code, HSE06 single point with band energies (12 atoms, 48 k-points, bands at 1 k-point): 16 s on 16 vCPUs (AMD EPYC).", "Our DFT code, r²SCAN single point with band energies (12 atoms, 180 k-points, bands at 4 k-points): 10 s on 4 vCPUs (AMD EPYC).", "Our DFT code, r²SCAN DFPT Γ-point phonons, permittivity and Born charges with their ground state (12 atoms, 72 k-points, further k-points of its own for the field's response): 17 s on 16 vCPUs (AMD EPYC).", "pydefect, finite-size charge corrections, 15 runs: 2 to 4 s each on 4 vCPUs, summing to 41 s.", "Its runs, timed or not, include those on the perfect crystal, and the semilocal search for the defect's structures."]}}